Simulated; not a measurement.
{"formula": "Mg2TiTa2N6", "space_group": "C2/m", "property": "effective masses", "method": {"name": "r²SCAN without spin–orbit coupling or phonons, as the bare bands' conductivity masses, averaged over each edge's carriers at 300 K", "program": "The DFT code and BoltzTraP2 26.3.1", "known_error": "In our tests against HSE06 with spin–orbit coupling, r²SCAN's mean masses were 8% off for the electrons of 12 semiconductors and 13% off for the holes of nine, which were mostly too light."}, "notes": ["A carrier's mass is the harmonic mean over directions.", "The distance to the next band is the least at one k-point, among the states within 0.1 eV of the edge.", "Spin–orbit coupling on its heavy atoms can change the masses markedly.", "Coordinates of k are in the reciprocal axes of the conventional cell."], "structure": {"cell": {"a": 5.28, "b": 9.208, "c": 5.334, "beta": 108.17}, "sites": [["Mg", "4g", 0, 0.1656, 0], ["Ti", "2c", 0, 0, 0.5], ["Ta", "4h", 0, 0.3355, 0.5], ["N", "4i", 0.2496, 0, 0.2834], ["N", "8j", 0.2324, 0.1732, 0.7223]], "relaxed_in": "r²SCAN", "starting_structure": "a calculated one from the Alexandria database"}, "values": {"electron_mass_mₑ": 0.55, "electron_masses_by_direction_mₑ": {"along b": 0.36, "at 6° from [101]": 0.48, "at 6° from [10−1]": 1.7}, "electron_density_of_states_mass_mₑ": 0.67, "effective_density_of_conduction_states_at_300_K_per_cm3": 1.4e+19, "conduction_bottom_at": "zone-boundary point k = (0, 1, 0)", "distance_to_the_next_conduction_band_eV": 1.23, "hole_mass_mₑ": 0.51, "hole_masses_by_direction_mₑ": {"along a": 0.34, "along b": 0.36, "normal to the ab plane": 5.1}, "hole_density_of_states_mass_mₑ": 1.3, "effective_density_of_valence_states_at_300_K_per_cm3": 3.7e+19, "valence_top_at": "Γ", "distance_to_the_next_valence_band_eV": 0.0}, "ground_state": {"method": "r²SCAN", "program": "dft", "energy_above_hull_meV_per_atom": 79, "magnetic_order": "none"}, "notes_on_the_results": {"notes": ["Two bands meet at the valence top, to within 5 meV.", "The remaining notes are on the crystal's structure and ground state.", "At its size, the gap in r²SCAN is typically 20 to 40% too narrow, by our tests, and can be under half the real one."]}, "run_times": {"this_property": ["r²SCAN single point with band energies, 5 runs (11 atoms, 80 k-points): from 6 s (bands at 150 k-points) to 8 s (bands at 320 k-points) on 16 vCPUs (AMD EPYC), summing to 35 s.", "BoltzTraP2, band interpolation and Boltzmann transport (11 atoms, 4 bands, 664 irreducible k-points): 13 s on 4 vCPUs (AMD EPYC).", "Together these used 10 vCPU-minutes."]}}